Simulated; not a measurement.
{"formula": "C12H18NiO4", "space_group": "P-1", "property": "spin–orbit splittings at the band edges", "method": {"name": "r²SCAN with spin–orbit coupling", "program": "dft", "known_error": "In our tests on 11 semiconductors with no atom heavier than tellurium, r²SCAN's split-off energies were typically 5% under the measured ones (in Carrier and Wei, arXiv:cond-mat/0403409), while its gaps are usually too narrow, and its spin splittings have had only one test against measurement (Sakano et al., arXiv:1205.3005)."}, "notes": ["The bands, and so the gap, were made self-consistent with spin–orbit coupling, with no atom moved.", "The crystal has an inversion, which with time reversal keeps every level twofold, so no band's spins are split.", "Coordinates of k are in the reciprocal axes of the conventional cell."], "caution": "The crystal's structure or ground state is in some doubt; see the notes after the results.", "values": {"r²SCAN_gap_without_the_coupling_eV": 1.94, "r²SCAN_gap_with_the_coupling_eV": 1.93, "valence_top_at": "zone-boundary point k = (0.5, −0.5, 0.5)", "conduction_bottom_at": "zone-boundary point k = (0, 0.5, −0.5)", "valence_spin_splitting_meV": 0, "valence_spin_splitting_coefficient_α_eV_Å": 0, "conduction_spin_splitting_meV": 0, "conduction_spin_splitting_coefficient_α_eV_Å": 0}, "structure": {"cell": {"a": 4.998, "b": 7.856, "c": 8.505, "alpha": 111.83, "beta": 91.84, "gamma": 107.03}, "sites": [["Ni", "1a", 0, 0, 0], ["H", "2i", 0.0742, 0.7908, 0.5711], ["H", "2i", 0.0769, 0.599, 0.7074], ["H", "2i", 0.2014, 0.5549, 0.0988], ["H", "2i", 0.1059, 0.0318, 0.6971], ["H", "2i", 0.2892, 0.9801, 0.5222], ["H", "2i", 0.2637, 0.5489, 0.5316], ["H", "2i", 0.3397, 0.4879, 0.7055], ["H", "2i", 0.4008, 0.7055, 0.3073], ["H", "2i", 0.427, 0.3282, 0.874], ["C", "2i", 0.2239, 0.9379, 0.6278], ["C", "2i", 0.2828, 0.5939, 0.6705], ["C", "2i", 0.3316, 0.861, 0.1585], ["C", "2i", 0.3763, 0.6868, 0.1731], ["C", "2i", 0.4723, 0.9541, 0.7446], ["C", "2i", 0.4971, 0.2099, 0.2375], ["O", "2i", 0.1134, 0.824, 0.0528], ["O", "2i", 0.2924, 0.21, 0.143]], "relaxed_in": "r²SCAN+rVV10", "starting_structure": "a measured one from the Crystallography Open Database"}, "ground_state": {"method": "r²SCAN+rVV10", "program": "dft", "energy_above_hull_meV_per_atom": 131, "magnetic_order": "none"}, "notes_on_the_results": {"notes": ["Without the coupling, neither edge is a threefold level that lies clear of the other bands, so no split-off energy is given.", "The remaining notes are on the crystal's structure and ground state.", "Its volume ends 9% smaller and its cell's c ends 6% shorter than in the measured structure from which it began. The calculation leaves out thermal and zero-point expansion.", "In our tests on crystals of molecules, so narrow a gap in r²SCAN+rVV10 was typically 40 to 50% narrower than HSE06's."]}, "run_times": {"this_property": ["r²SCAN single point, 2 runs (35 atoms): 6 s (36 k-points) and 13 s (160 k-points) on 16 vCPUs (AMD EPYC).", "r²SCAN single point with band energies, 2 runs (35 atoms, 36 k-points): 7 s (bands at 30 k-points) and 9 s (bands at 154 k-points) on 16 vCPUs (AMD EPYC).", "r²SCAN+SOC single point with band energies (35 atoms, 36 k-points, with a search for the band edges over many further k-points): 14 s on 16 vCPUs (AMD EPYC).", "Together these used 13 vCPU-minutes."]}}